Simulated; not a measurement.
{"material": "amorphous Sb₅Se₆₁S₃₄", "nominal_atomic_percent": {"S": 34.0, "Sb": 5.0, "Se": 61.0}, "how_its_cells_were_made": "A learned potential (a NEP) cooled 6 melts of about 100 atoms (starting temperature 1200 K) at 0.7 K/ps, under 0.3 GPa, and another, PET-MAD, annealed them. VASP, in r²SCAN+rVV10 without spin, then relaxed each glass's atoms and volume at 0 K. The melts were cooled under a load, which was chosen to bring six trial glasses near their measured densities. So fast a quench leaves more disorder than a real glass has, and the composition may really crystallise or unmix.", "cells": 6, "density": {"method": "The volume that VASP's r²SCAN+rVV10 gave after the learned potential's quench.", "known_error": "It was about 4% under the measured density in 32 chalcogenide glasses and films.", "g_per_cm3": 3.64}, "thermal_conductivity": {"method": "Calculated by the harmonic theory of Allen and Feldman, in r²SCAN+rVV10 without spin, by our plane-wave PAW DFT code. That relaxed each cell's atoms again at its volume, to 0.003 eV/Å, and found its force constants by perturbation theory, at 300 eV and Γ. They were interpolated to 4×4×4 wavevectors, with the long-ranged forces of the Born charges. Those forces are left out in cells 1, 2 and 4, where the filled and empty levels at that k-point, which may be a defect's, lie within 0.5 eV, and the levels there are smeared by 0.05 eV. A mode's diffusivity sums its couplings to the others by the heat flux, and we gave that sum's delta function a Gaussian's standard deviation of 0.39 to 0.42 meV, which is four spacings of the lower half of the modes. The modes have Bose–Einstein statistics, and the structure is frozen at every temperature. Anharmonicity, the long free paths of sound waves, any electrons' heat and a film's interfaces are left out.", "known_error": "It usually reads low, and it failed its check on changes. For about 35 chalcogenide glasses and films at room temperature, it gave a median of about 0.75 of the measured value, and 0.6 to 1.15 for eight in ten. Most bulk selenides read about 0.7, as did Ge₂Sb₂Te₅, the best-measured film, while one laboratory's films and two Te-rich glasses mostly read high. It followed the changes among bulk Ge–Ga–Se glasses, but among like tellurides it did worse than assuming none. Other temperatures are unchecked, and many such glasses soften or crystallise below 600 K.", "numerical_tests": "In tests on about ten chalcogenide cells, another k-point moved the value at 300 K by up to 4%, and the recommended 500 eV by about 1% at most. Leaving out the Born charges' forces lowered it by 2 to 6%. VASP's force constants, with our own sum, gave 7% more in one cell. Twice the atoms moved GeSe₂'s by −1 ± 3%.", "cautions": ["Some of these results are doubtful; see the notes after them."], "at_300_k_w_per_m_k": 0.13, "its_standard_error_over_the_cells": 0.002, "by_cell_at_300_k_w_per_m_k": {"1": 0.136, "2": 0.137, "3": 0.127, "4": 0.127, "5": 0.124, "6": 0.13}, "thermal_diffusivity_at_300_k_mm2_per_s": 0.1, "by_temperature_w_per_m_k": {"100 K": 0.122, "150 K": 0.127, "200 K": 0.129, "250 K": 0.13, "300 K": 0.13, "400 K": 0.131, "500 K": 0.131, "600 K": 0.131}, "notes_on_the_results": {"cautions": ["In cell 5, some interpolated modes away from Γ are imaginary, and are left out."]}}, "minimum_thermal_conductivity": {"method": "Cahill and Pohl's formula, for comparison, with the speeds of sound from Voigt's averages of VASP's r²SCAN+rVV10 elastic constants. For those a learned potential proposed how the ions follow a strain.", "known_error": "It reads high. For about 35 chalcogenides, the value at 300 K was a median 1.3 times the measured one, and 1.1 to 2.1 for eight in ten. Such cells' Young's moduli average about 14% under the measured ones, so the speeds are probably a little low.", "longitudinal_and_transverse_speeds_km_per_s": [2.13, 1.12], "at_300_k_w_per_m_k": 0.25, "at_high_temperature_w_per_m_k": 0.25}, "thermodynamics": {"method": "Our harmonic sums over the same r²SCAN+rVV10 modes of our DFT code, at constant volume.", "known_error": "They weren't checked against measurements. They leave out anharmonicity, expansion, the glass transition and the configurational entropy.", "heat_capacity_j_per_g_k": {"100 K": 0.253, "150 K": 0.303, "200 K": 0.33, "250 K": 0.346, "300 K": 0.356, "400 K": 0.367, "500 K": 0.372, "600 K": 0.376}, "vibrational_entropy_at_300_k_j_per_k_and_mole_of_atoms": 41.1, "zero_point_energy_mev_per_atom": 29.9}, "vibrations": {"method": "Our sums over the same harmonic r²SCAN+rVV10 modes and Allen–Feldman diffusivities of our DFT code, with the cells pooled. A participation ratio is 1 where all atoms share a mode's energy equally.", "known_error": "They weren't checked against measurements. In four cells of various glasses, VASP's wavenumbers agreed within about 5 cm⁻¹ (root mean square). So small a cell describes the lowest band poorly, and overstates a localised mode's participation ratio.", "columns": ["per cent of the modes", "their mean diffusivity in mm²/s", "per cent of the conductivity at 300 K", "their mean participation ratio at Γ", "per cent of the infrared intensity at Γ, by the Born charges of cells 3, 5 and 6"], "by_wavenumber_per_cm": {"0 to 50": [20.1, 0.27, 57.7, 0.45, 3.0], "50 to 100": [23.1, 0.128, 31.5, 0.4, 9.2], "100 to 150": [14.0, 0.051, 7.5, 0.24, 8.7], "150 to 200": [9.1, 0.019, 1.8, 0.1, 15.7], "200 to 250": [9.1, 0.007, 0.7, 0.06, 17.4], "250 to 300": [7.6, 0.006, 0.4, 0.05, 9.5], "300 to 350": [6.9, 0.005, 0.3, 0.04, 21.7], "350 to 400": [6.6, 0.003, 0.2, 0.03, 10.2], "400 to 450": [1.4, 0.001, 0.0, 0.03, 1.5], "450 to 500": [1.6, 0.0, 0.0, 0.02, 2.6], "500 to 550": [0.4, 0.0, 0.0, 0.02, 0.1], "550 to 600": [0.1, 0.0, 0.0, 0.02, 0.2]}}, "dielectric_response": {"method": "Perturbation theory in r²SCAN+rVV10 by our DFT code, on one shifted k-point, with the ions' part from the harmonic modes at Γ. One soft mode can dominate that part in a cell, so these are medians over cells 3, 5 and 6.", "known_error": "These weren't checked against measurements, and defect levels in a quenched cell's gap can inflate them. In 99 chalcogenide cells the electronic constant was a median 6% above that of a method in VASP, and the static one 9%.", "electronic_dielectric_constant": 6.82, "static_dielectric_constant": 8.09, "mean_born_charges_e": {"S": -0.31, "Sb": 2.55, "Se": -0.03}}, "run_times": ["r²SCAN+rVV10 relaxation, perturbation theory and Allen–Feldman sums in our DFT code, 3 runs (99 to 101 atoms): 857 to 1,107 s each on 16 vCPUs (AMD EPYC).", "r²SCAN+rVV10 relaxation, perturbation theory with a field and Allen–Feldman sums in our DFT code, 3 runs (99 to 101 atoms): 948 to 1,436 s each on 16 vCPUs (AMD EPYC)."]}